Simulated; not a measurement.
{"formula": "Mn2Mo3O8", "space_group": "P6_3mc", "property": "relaxed structure and ground state", "method": {"name": "vdW-DF3-opt2", "program": "VASP 6.6.1", "in_general": "The crystal is relaxed with density functional theory in VASP, a plane-wave PAW code, using vdW-DF3-opt2, a nonlocal van der Waals functional, with spin. DFT starts from a learned potential's guess (PET-MAD or PET-OMat) where that lies near the starting structure, and from the starting structure too where the guess goes far. A few collinear magnetic orders are tried wherever a moment survives, and the relaxation keeps the starting symmetry unless such an order lowers it. All this is at 0 K, for perfectly ordered crystals, without zero-point energy, spin–orbit coupling or a Hubbard U. VASP gives the energies, forces and stresses, and our own optimiser moves the atoms and the cell, with the stress corrected for the finite cutoff.", "caveats": ["This functional's exchange is a GGA's, which makes a magnetic insulator's gap far too narrow, or closes it. In our test rev-vdW-DF2 gave NiCl₂ 1.0 eV, where HSE06 gave 4.2."]}, "notes": ["This functional's exchange is a GGA's, which makes a magnetic insulator's gap far too narrow, or closes it. In our test rev-vdW-DF2 gave NiCl₂ 1.0 eV, where HSE06 gave 4.2."], "values": {"volume_Å3_per_atom": 11.3, "density_g_per_cm3": 5.94, "formation_energy_eV_per_atom": -1.97, "band_gap_eV": 0.52, "least_direct_gap_eV": 0.69, "magnetic_order": "ferrimagnetic", "net_spin_moment_μB_per_formula_unit": 0.0, "largest_atomic_spin_moment_μB": 3.85}, "structure": {"cell": {"a": 5.793, "c": 10.113}, "sites": [["Mn", "2b", "1/3", "2/3", 0], ["Mn", "2b", "1/3", "2/3", 0.4333], ["Mo", "6c", 0.1458, 0.8542, 0.7006], ["O", "2a", 0, 0, 0.0606], ["O", "2b", "1/3", "2/3", 0.8028], ["O", "6c", 0.1645, 0.8355, 0.3188], ["O", "6c", 0.4886, 0.5114, 0.5878]], "relaxed_in": "vdW-DF3-opt2", "starting_structure": "a measured one from the Crystallography Open Database", "before_relaxation": {"space_group": "P6_3mc", "cell": {"a": 5.8, "c": 10.242}, "sites": [["Mn", "2b", "1/3", "2/3", 0], ["Mn", "2b", "1/3", "2/3", 0.4382], ["Mo", "6c", 0.1459, 0.8541, 0.702], ["O", "2a", 0, 0, 0.0642], ["O", "2b", "1/3", "2/3", 0.8036], ["O", "6c", 0.1646, 0.8354, 0.3166], ["O", "6c", 0.4874, 0.5126, 0.5918]]}}, "measured": ["Measured at an unlisted temperature: a = 5.800 Å and c = 10.242 Å (Abe et al., Journal of Solid State Chemistry, 2009; COD 1563739). The relaxed volume is 1.5% smaller. In the measured cell, the relaxed fractional coordinates put every atom within 0.04 Å of its measured place."], "notes_on_the_results": {"notes": ["Relaxed Mn₂Mo₃O₈: space group P6_3mc, 26 atoms in the primitive cell, 11.30 Å³ per atom, 5.94 g/cm³", "Neighbours: Mn1 has 4 O (1 at 1.99 and 3 at 2.00 Å) [MnO₄ tetrahedron, angles 102 to 116°]. Mn2 has 6 O (3 at 2.05 and 3 at 2.21 Å) [MnO₆ octahedron, angles 75 to 96°]. Mo has 6 O at 1.97 to 2.15 Å and 2 Mo at 2.53 Å [MoO₆ octahedron, angles 78 to 101°]. O1 has 3 Mo at 2.04 Å. O2 has 1 Mn at 1.99 Å and 3 Mo at 2.15 Å. O3 has 2 Mo at 1.97 Å and 1 Mn at 2.05 Å. O4 has 2 Mn at 2.00 and 2.21 Å and 2 Mo at 2.08 Å. The shortest Mn–Mo distance is 3.29 Å and Mn–Mn 3.41 Å.", "DFT ends in this structure from the starting structure.", "Formation energy: −1.970 eV per atom, from antiferromagnetic fcc Mn (space group Fm-3m, not its usual form), bcc Mo (space group Im-3m) and O₂ molecules.", "Magnetism: ferrimagnetic, with no net moment. Spins are opposed in all of the Mn1–Mn2 pairs at 3.41 Å and in all at 4.38 Å. The moments within atomic spheres, whose radii are about 0.4 of each atom's shortest bond and so grow with it, are Mn1 3.75, Mn2 −3.85, O2 0.04 μB.", "This is the lowest state found from 11 collinear starts. On the structure relaxed from parallel spins, rougher runs with fewer k-points give the states these energies in meV per Mn, by the share of Mn1–Mn2 pairs that are opposed: this order (all at 3.42 Å and all at 4.37 Å), −41; all at 3.42 Å and none at 4.37 Å, −37; 2/3 at 3.42 Å and none at 4.37 Å, −34; 2/3 at 3.42 Å and all at 4.37 Å, −34; parallel, 0. With each relaxed and with the full k-points, this state lies 43 meV per Mn below parallel spins. The list leaves out further states, from −25 up.", "Band gap (vdW-DF3-opt2): 0.52 eV, from the top of the valence bands at M in the spin of the negative moments to the bottom of the conduction bands at M in the other. The least direct gap within one spin is 0.69 eV, at M."]}, "run_times": {"this_calculation": ["VASP, vdW-DF3-opt2 single point, 49 runs (spin-polarised): from 1.7 min (26 atoms, 48 k-points, light settings) to 3.7 h (52 atoms, 54 k-points, light settings) on 32 vCPUs, summing to 13 h.", "The learned potential PET-OMat, finite-difference Hessian to precondition DFT's relaxation, 17 runs: from 10 s to 15 s (both of those: 26 atoms) on 4 vCPUs, summing to 3.4 min.", "VASP, vdW-DF3-opt2 relaxation, 17 runs (spin-polarised): from 6.7 min (26 atoms, 48 k-points, 3 steps) to 1.9 h (52 atoms, 45 k-points, 7 steps) on 32 vCPUs, summing to 9.1 h.", "VASP, vdW-DF3-opt2 single point with band energies (26 atoms, 75 k-points, bands at 97 k-points, spin-polarised): 23 min on 32 vCPUs (AMD EPYC).", "Together these used 711 vCPU-hours."]}}